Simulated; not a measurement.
{"formula": "CaNiAgGe2", "space_group": "I-4m2", "property": "orbital make-up of the electronic states", "method": {"name": "r²SCAN, with Löwdin's projections of the states", "program": "our DFT code", "known_error": "In our tests on 61 crystals, our DFT code and VASP agreed within 0.05 eV on a centre and 1 point on a share nine times in ten, but another choice of orbitals often changes a share by 10 to 60% of itself, and typically moves a centre by 0.1 eV, or by 0.3 for an early metal's d and 0.7 for a metal's p."}, "notes": ["Our DFT code projects the states on free atoms' orbitals, made orthogonal by Löwdin's method, and our own script averages over energy, so counts and shares are approximate.", "A shell's centre is the mean energy of the middle 80% of its filled states, over all its element's atoms, and its marks are the means around their 10% and 90% points. Its count includes its share of the bonds, so a formally empty shell has one too.", "Energies are from the Fermi level, and states are counted down to −12 eV, or −17 for Ge 4s and Ge 4p. A shell may have gaps between its marks, so its centre is a mean and needn't be a level. Weight in a distant band can pull a mark far out, and the centre too.", "Densities of states are of both spins, and are converged to about 5%, except beside narrow peaks and in dips. Those at the Fermi level are averaged over about 0.1 eV, so beside a steep edge they take in its tail.", "The rest of the states lies in shells that aren't named, such as most elements' outer s, or in no orbital, as between the atoms. Most metals' empty p shells aren't projected on, so their neighbours' counts and shares take in part of that weight.", "The empty d shell of Ca is projected on for the shares, and not for the counts.", "The d shell of Ca is wide enough to take in part of the neighbours' states, so its weight at the Fermi level can be too high."], "values": {"filled_shells": {"Ni 3d": {"electrons_per_atom": 8.9, "centre_eV": -1.6, "lower_mark_eV": -2.6, "upper_mark_eV": -0.6}, "Ag 4d": {"electrons_per_atom": 9.7, "centre_eV": -5.75, "lower_mark_eV": -6.5, "upper_mark_eV": -4.1}, "Ge 4s": {"electrons_per_atom": 1.5, "centre_eV": -8.97, "lower_mark_eV": -10.8, "upper_mark_eV": -3.3}, "Ge 4p": {"electrons_per_atom": 3.4, "centre_eV": -3.12, "lower_mark_eV": -6.6, "upper_mark_eV": -0.6}}, "states_at_the_fermi_level_per_eV_per_atom": 0.53, "mean_states_per_eV_per_atom_in_ranges_from_the_fermi_level": {"−1.5 to 0 eV": 0.85, "−0.3 to 0 eV": 0.58, "0 to 0.3 eV": 0.46, "0 to 1.5 eV": 0.31}, "shares_at_the_fermi_level_percent": {"Ge 4p": 36, "Ni 3d": 35, "Ca 3d": 14, "Ag 4d": 4, "Ge 4s": 3, "the rest": 7}, "states_at_the_fermi_level_per_eV_per_atom_of_its_element": {"Ca 3d": 0.38, "Ni 3d": 0.93, "Ag 4d": 0.11, "Ge 4s": 0.044, "Ge 4p": 0.47}}, "structure": {"cell": {"a": 4.225, "c": 10.275}, "sites": [["Ca", "2a", 0, 0, 0], ["Ni", "2c", 0, 0.5, 0.25], ["Ag", "2d", 0, 0.5, 0.75], ["Ge", "4e", 0, 0, 0.3792]], "relaxed_in": "r²SCAN", "starting_structure": "a calculated one from the Open Quantum Materials Database"}, "ground_state": {"method": "r²SCAN", "program": "our DFT code", "energy_above_hull_meV_per_atom": 114, "magnetic_order": "none"}, "notes_on_the_results": {"notes": ["Within 1.5 eV of the Fermi level the density of states, per eV and atom and averaged over about 0.1 eV, is highest (1.79) at the lower end of that range. Within 1.5 eV of the Fermi level it is lowest (0.19) at the upper end of that range."]}, "run_times": {"this_property": ["Our DFT code, r²SCAN single point with density of states, 2 runs (5 atoms, 9×9×9 k-mesh, 17×17×17 k-mesh for the density of states): 50 to 52 s each on 4 vCPUs (AMD EPYC).", "Of these, the runs added for the analysis of the shells (methods run: r²SCAN) used 3.3 vCPU-minutes.", "Of these, the runs added for the analysis of the Fermi level (methods run: r²SCAN) used 3.5 vCPU-minutes.", "A calculation may also rest on runs that weren't added for it."]}}